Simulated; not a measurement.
{"step": "Al(C2H5)3Cl* + TiCpCl2* → Ti(C2H5)CpCl2* + Al(C2H5)2Cl*", "abbreviations": {"Cp": "cyclopentadienyl, C5H5"}, "face": "γ-TiAl(110)", "about": "Part of a network of reactions for the thermal atomic layer deposition of TiAl on itself. The slab was cut from the crystal at rev-vdW-DF2's lattice (a = 2.808, c = 4.064 Å), and is 8.4 Å thick, with its lowest 57% of atoms held and Al outermost. Its indices are those of the usual four-atom cell, whose a is √2 times that one. In rev-vdW-DF2 it had the lowest surface energy, by only 1 to 3%, of 8 endings of 5 low-index faces that aren't polar, each in its smallest cell, at chemical potentials midway between those of the film's equilibria with its two neighbouring solids. In rev-vdW-DF2's tests of this slab with Cl, CO and an adatom, a finer k-mesh than the energies' moved an energy of adsorption by up to 0.02 eV (1.3%), a wider cell (where the site was the same) by 0.02 eV (1.4%), and more held layers by 0.09 eV (6.0%), where the percentages are of those energies' mean size. The film is taken to be this form of the crystal, though it may grow in another, or be amorphous. The clean slab has no moment in rev-vdW-DF2, but r²SCAN+rVV10 has a magnetic state that is 5 meV an atom lower, which isn't used.", "method": "Plane-wave PAW DFT in our DFT code. rev-vdW-DF2 made the structures and vibrations, from starts that learned potentials proposed, and r²SCAN+rVV10, optB88-vdW and RPBE are single points on those structures. optB88-vdW is close kin to rev-vdW-DF2, so their agreement shows little, and RPBE has no dispersion, so it binds large fragments too weakly. A star marks what is adsorbed. Each fragment is alone in its cell on a clean face, where a film that grows is crowded and rough. Energies are electronic, with no zero-point energy unless they say so. The slab is Al64Ti48, with its lowest 64 atoms held, in a cell of 1.83 nm² by 30 Å, with a dipole correction. Its k-mesh is 2×2 shifted for structures and 2×2 shifted for energies, which are extrapolated from a Gaussian smearing of 0.2 eV. Each energy had a search for lower electronic states. rev-vdW-DF2's also tested for a magnet, and the other methods have spin only where it found one. Wavenumbers are with the slab held still, so by the reduced mass the stretch of a bond to one of its atoms is too low, by up to about half where that atom is much the lighter. Reactants and products are each at their lowest found, and apart, from runs that aren't among those timed here. Atoms count as bonded within 1.22 times the sum of their covalent radii plus 0.1 Å, and hollows of different stacking aren't told apart.", "search": "The learned potential PET-MAD began 36 scans and 80 guesses with the bonds half made, and refined the lowest, which it also tried at 24 other places. Another learned potential climbed from 32 copies of the lowest tops. DFT tried 2 of the lowest paths, and a lower one may exist. Moves between sites and conformers are taken to be faster than the step. One calculator jumped between all these structures, which is the likely cause of any warning on its trajectory's energy.", "known_errors": ["Against 15 barriers of small molecules on Ru, Rh, Ir and NiAl, derived from measurements (three are those of functionals that match molecular beams, one of them RPBE), the mean absolute error was 0.41 eV (46% of the mean size) in rev-vdW-DF2, 0.50 (55%) in r²SCAN+rVV10, 0.35 (39%) in optB88-vdW and 0.16 (18%) in RPBE. On average rev-vdW-DF2 put the 7 from the gas 0.56 eV (77%) too low, the 5 splittings on the surface 0.29 eV (31%) too low and the 3 recombinations 0.28 eV (22%) too high. In rev-vdW-DF2, 29 differences between them of over 0.2 eV (0.87 on average) were 58% off, and 86% had the right sign. So rev-vdW-DF2 missed our pass mark (0.2 eV and 25%, with differences under 50% off and 85% right in sign). RPBE met it. Trends between faces are barely tested. No measured case had a halogen, a precursor or a large ligand, or was on Mo or a silicide.", "In all 26 whole reactions that were checked against tabulated enthalpies (of metal halides, carbonyls and RuO₄), all four methods put the way from the gaseous precursor to the film too far uphill, by a mean 1.6 to 1.9 eV a molecule (47% to 57% of the mean size). Their spread doesn't show this error, and how it's shared among the steps is unknown.", "A random 162 steps were searched again on PET-MAD alone, about three times as hard and from another seed. In rev-vdW-DF2 its top was over 0.1 eV lower (about 14% of a typical barrier) in 24, and that much higher in 11. Only 10 of the lower ones were converged saddles that lead to the products, and those were at most 0.5 eV lower.", "As a test of the program alone, VASP made r²SCAN+rVV10 single points on the same structures for 1099 steps of smaller fragments without spin. Its barriers differed from our DFT code's by a mean 0.004 eV (0.6% of their mean size), and by at most 0.03."], "outcome": "On the lowest proposed path DFT couldn't converge this step's saddle, so the barrier is only an estimate, which may be too high or too low. The top is no stationary point: DFT relaxed it with its reacting coordinates held where PET-MAD's path was highest, and with springs on any other bond within the adsorbate that was about to part. Its distances from the slab were held too, as a first relaxation slid away from that point or was otherwise unsound. ", "reaction_energy_eV": {"rev-vdW-DF2": 0.14, "r²SCAN+rVV10": 0.02, "optB88-vdW": 0.28, "RPBE": 0.71, "range": "0.69 eV, 240% of their mean size (0.26 eV without RPBE)", "signs": "too near zero to tell"}, "in_rev-vdW-DF2": {"apart": {"Al(C2H5)3Cl*": "C to 1 Al; Cl to 1 Al", "TiCpCl2*": "Ti to 4 Al and 1 Ti; Cl to 1 Al (×2)", "Al(C2H5)2Cl*": "Al to 4 Al and 1 Ti; C to 1 Al; Cl to 1 Al", "Ti(C2H5)CpCl2*": "Ti to 4 Al and 1 Ti; C to 1 Al (×2); Cl to 1 Al (×2)"}, "at_the_top": {"bonds_to_the_slab_Å": {"C9–Al(s)": [2.09], "Ti24–Al(s)": [2.85, 2.94, 3.06], "Ti24–Ti(s)": [2.93], "C29–Al(s)": [2.53], "Cl35–Al(s)": [2.29], "Cl36–Ti(s)": [2.69], "Cl36–Al(s)": [2.71]}, "own_bonds_Å": {"Al1–C2": 1.97, "C2–C5": 1.53, "C9–C12": 1.53, "Al1–C16": 1.96, "C16–C19": 1.54, "Al1–Cl23": 2.18, "Ti24–C25": 2.37, "Ti24–C27": 2.36, "C25–C27": 1.43, "Ti24–C29": 2.46, "C27–C29": 1.44, "Ti24–C31": 2.5, "Ti24–C33": 2.44, "Ti24–Cl35": 2.63, "Ti24–Cl36": 2.59}, "bader_charge_e": -1.74, "bader_charges_e": {"Al1": 2.22, "C2": -0.67, "C5": 0.02, "C9": -0.57, "C12": 0.01, "C16": -0.67, "C19": 0.04, "Cl23": -0.85, "Ti24": 1.2, "C25": -0.13, "C27": -0.21, "C29": -0.28, "C31": -0.09, "C33": -0.12, "Cl35": -0.8, "Cl36": -0.76}, "work_function_eV": {"clean": 4.27, "with_it": 3.79}, "d_band_centre_of_the_bonded_atoms_when_clean_eV": 1.13, "largest_move_of_a_slab_atom_Å": 0.39, "wavenumbers_cm-1": "21i 24 32 37 47 59 71 73 76 81 86 90 96 105 109 115 120 130 135 158 169 171 178 182 201 207 232 239 252 254 261 264 281 303 314 369 396 533 574 580 582 588 611 630 786 798 811 821 839 876 890 897 909 912 921 926 940 978 991 992 997 1000 1039 1053 1093 1110 1173 1181 1198 1213 1216 1233 1327 1342 1342 1351 1360 1368 1388 1393 1407 1421 1427 1443 1445 1448 1450 1457 2728 2890 2891 2900 2904 2904 2930 2941 2947 2954 2956 2971 2981 2984 3008 3008 3100 3133 3145 3152"}}, "notes": ["Whatever has over nine atoms other than H is in a wider cell than the rest. Each energy is taken against its own cell's clean slab.", "Past the top further bonds part, to give Ti(C2H5)(Cp)* + Al(C2H5)2Cl2* + Cl*, so the path doesn't end at the equation's products, and any backward rate follows only from detailed balance."], "doubts": ["Some of these results are doubtful; see the notes after them."], "notes_on_the_results": {"doubts": ["TiCpCl2* has a moment, but r²SCAN+rVV10 would make the whole slab a magnet. So that method ran without spin, and its energy includes rev-vdW-DF2's change with spin, of -0.02 eV.", "TiCpCl2* has a moment in RPBE that differs from rev-vdW-DF2's by over 2 μB, so that energy may include the slab's own magnetism."]}, "run_times": ["a search for a fragment's poses with the learned potential PET-MAD (135 atoms): 1,259 s on 16 vCPUs (AMD EPYC).", "a search for a step's saddles with the learned potential PET-MAD (148 atoms): 9,004 s on 16 vCPUs (AMD EPYC).", "rev-vdW-DF2 search for a saddle and its ends in our DFT code, with the learned potential PET-MAD choosing the steps (148 atoms): 5,866 s on 16 vCPUs (AMD EPYC).", "rev-vdW-DF2 relaxation of a slab in our DFT code (112 atoms): 58 s on 16 vCPUs (AMD EPYC).", "rev-vdW-DF2 single point on a slab in our DFT code, with a search for lower electronic states, 3 runs (112 to 148 atoms): 33 to 811 s each on 16 vCPUs (AMD EPYC).", "r²SCAN+rVV10 single point on a slab in our DFT code, with a search for lower electronic states, 2 runs (112 to 148 atoms): 129 to 497 s each on 16 vCPUs (AMD EPYC, Intel Xeon).", "optB88-vdW single point on a slab in our DFT code, with a search for lower electronic states, 2 runs (112 to 148 atoms): 51 to 95 s each on 16 vCPUs (AMD EPYC, Intel Xeon).", "RPBE single point on a slab in our DFT code, with a search for lower electronic states, 2 runs (112 to 148 atoms): 49 to 94 s each on 16 vCPUs (AMD EPYC, Intel Xeon).", "searches for saddles and their ends with a learned potential, and not DFT (148 atoms): 23 s on one shared H100.", "rev-vdW-DF2 relaxation of a held top in our DFT code, with the learned potential PET-MAD choosing the steps (148 atoms): 132 s on 16 vCPUs (AMD EPYC).", "rev-vdW-DF2 force constants of an adsorbate by finite differences in our DFT code, 6 runs (148 atoms): 1,117 to 3,860 s each on 16 vCPUs (AMD EPYC, Intel Xeon)."]}